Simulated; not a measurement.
{"formula": "HfBe5", "space_group": "P6/mmm", "property": "Raman spectrum", "method": {"name": "harmonic modes at Γ, from force constants by perturbation theory in r²SCAN", "program": "The DFT code, with our own scripts for the modes and their symmetries", "known_error": "In our tests on 8 metals, half of 23 measured Raman lines were met within 2.1%, but three were 13 to 15% off."}, "notes": ["The lines' areas aren't calculated.", "The k-points can move a metal's low modes far: in our tests a denser mesh raised one by half in one metal, and made a large imaginary one real in another.", "The values leave out spin–orbit coupling."], "caution": "Some of these results are doubtful; see the notes after them.", "structure": {"cell": {"a": 4.52, "c": 3.432}, "sites": [["Hf", "1a", 0, 0, 0], ["Be", "2c", "1/3", "2/3", 0], ["Be", "3g", 0.5, 0, 0.5]], "relaxed_in": "r²SCAN", "starting_structure": "a calculated one from the Materials Project"}, "values": {"lines_allowed_by_symmetry": 1, "strongest_line_cm-1": 473, "strongest_line_percent_of_area": null, "strongest_line_efficiency_1e-9_per_cm_per_sr": null, "total_efficiency_1e-9_per_cm_per_sr": null, "lines": [{"frequency_cm-1": 473, "symmetry": "E2g", "kinetic_energy_and_motion": "Be 100%"}], "optical_modes_by_where_symmetry_allows_them": {"Raman": "E2g", "infrared": "2A2u + 3E1u", "neither Raman nor infrared": "B1g + B1u + B2u + E2u"}}, "ground_state": {"method": "r²SCAN", "program": "dft", "energy_above_hull_meV_per_atom": 0, "magnetic_order": "none"}, "notes_on_the_results": {"notes": ["In r²SCAN the crystal has no gap, so any laser would be in resonance.", "A separate calculation of its harmonic spectrum, by frozen waves, found no imaginary mode at its own wavevectors."]}, "run_times": {"this_property": ["r²SCAN DFPT Γ-point phonons with their ground state (6 atoms, 1,694 k-points): 70 s on 16 vCPUs (AMD EPYC)."]}}